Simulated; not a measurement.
{"formula": "BaGa2O(BO3)2", "space_group": "R32", "property": "second-order optical susceptibility", "method": {"name": "r²SCAN perturbation theory to third order, for the electrons at low frequency with the ions held", "program": "The DFT code, with our own scripts for the figures over directions", "known_error": "In our tests on 17 crystals with gaps over 1.5 eV in r²SCAN, a main entry was typically 15% from the one measured with infrared light and at worst 3 times it, in NaNO₂, and small entries were far rougher."}, "notes": ["The response has local fields but no excitons, and keeps r²SCAN's own gap, which is about 4.6 eV on its k-mesh, though a mesh can miss the band edges.", "d is half of χ⁽²⁾, in Voigt's notation with x along a and z along c. Symmetry, and Kleinman's at low frequency, gives the entries that aren't listed, and all change sign in the inverted crystal.", "A powder's d is Kurtz and Perry's root mean square over orientations, which ignores phase matching. The largest d is a size, without its sign.", "Miller's ratio is the powder's d over the cube of the mean linear susceptibility.", "The remaining notes are on the crystal's structure and ground state.", "The gap in r²SCAN is typically 20 to 30% too narrow, by our tests."], "caution": "Some of these results are doubtful; see the notes after them.", "structure": {"cell": {"a": 5.034, "c": 25.68}, "sites": [["Ba", "3a", 0, 0, 0], ["Ga", "6c", 0, 0, 0.4321], ["B", "6c", 0, 0, 0.263], ["O", "3b", 0, 0, 0.5], ["O", "18f", 0.0357, 0.4297, 0.9327]], "relaxed_in": "r²SCAN", "starting_structure": "a calculated one from the Alexandria database"}, "values": {"powder_d_pm_per_V": 1.38, "largest_d_with_pump_and_harmonic_polarised_alike_pm_per_V": 2.0, "light_polarised_for_that_d": "along a", "d_pm_per_V": {"d11": 2.0}, "refractive_indices_for_light_polarised": {"across c": 1.614, "along c": 1.576}, "miller_ratio_pm_per_V": 0.362}, "ground_state": {"method": "r²SCAN", "program": "dft", "energy_above_hull_meV_per_atom": 55, "magnetic_order": "none"}, "notes_on_the_results": {"notes": ["A vibration at Γ is imaginary, at 61i cm⁻¹, so in r²SCAN the crystal would distort, unless zero-point motion or heat holds it. The values are for the structure as it stands.", "The remaining notes are on the crystal's structure and ground state.", "The crystal lies 55 meV per atom above another structure of this formula, a measured one (COD 6000028) in space group Cmcm."]}, "run_times": {"this_property": ["r²SCAN DFPT Raman tensors and χ⁽²⁾ with their ground state (12 atoms, 3×3×3 k-mesh, 5×5×5 k-mesh for the density and further k-points of its own for the field's response): 51 s on 16 vCPUs (Intel Xeon)."]}}